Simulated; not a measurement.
{"formula": "BaPd4B", "space_group": "Pnma", "property": "surface energy and work function", "of": {"face": "(1 0 0)", "termination": "Ba, with 2 Pd at 0.12 Å beneath it as cut"}, "method": {"name": "r²SCAN on a slab", "program": "dft", "known_error": "In our r²SCAN tests, work functions were 0.2 eV too low on average and up to 0.7 (37 faces of 16 crystals), and five elements' mean surface energies within 21% of measurement; compounds' are untested."}, "notes": ["The surface stress is rough: in our test on one face of a metal, it went from 0.8 to 1.9 N/m with the mesh and the thickness.", "The slab is bare and stoichiometric. A learned potential (PET-OMat) chose its cut and starting positions, from which r²SCAN relaxed it. A reconstruction may have been missed, and no other thickness was tried."], "values": {"surface_energy_J_per_m2": 1.23, "work_function_eV": 3.14, "tensile_surface_stress_averaged_over_directions_N_per_m": 1.1, "outer_atoms_move_out_from_slab_middle_A": {"Ba": 0.19}}, "structure": {"cell": {"a": 6.14, "b": 5.642, "c": 12.064}, "sites": [["Ba", "4c", 0.1862, 0.25, 0.1645], ["Pd", "4c", 0.1077, 0.25, 0.7323], ["Pd", "4c", 0.4364, 0.25, 0.5595], ["Pd", "8d", 0.1664, 0.506, 0.4185], ["B", "4c", 0.097, 0.25, 0.5517]], "relaxed_in": "r²SCAN", "starting_structure": "a calculated one from the Materials Project", "slab": {"atoms": 48, "thickness_A": 12.3, "surface_cell": {"a": 5.64, "b": 12.06, "gamma": 90.0}}}, "ground_state": {"method": "r²SCAN", "program": "dft", "energy_above_hull_meV_per_atom": 0, "magnetic_order": "none"}, "notes_on_the_results": {"notes": ["The cut breaks 23.5 Ba–Pd (3.20 to 3.64 Å), 20.6 Pd–Pd (2.78 to 2.98 Å), 2.9 Ba–Ba (3.70 Å) and 2.9 Pd–B (2.09 Å) bonds per nm², besides 8.8 Ba–B (3.40 to 3.63 Å) contacts, for the two new faces together.", "Another cut of this face gives 1.2 J/m²."]}, "run_times": {"this_property": ["The learned potential PET-OMat, first guess at the structure, which DFT may not use (24 atoms): 10 s on 4 vCPUs (AMD EPYC).", "The learned potential PET-OMat, screening and relaxations of candidate slabs, 4 runs: from 88 s (at most 112 atoms, 1 face) to 4.8 min (at most 112 atoms, 12 faces) on 16 vCPUs (AMD EPYC), summing to 12 min.", "r²SCAN relaxation in a fixed cell, 4 runs (cell with vacuum): from 38 s (24 atoms, 42 k-points, 4 steps) to 73 s (48 atoms, 21 k-points, 5 steps) on 16 vCPUs (AMD EPYC), summing to 3.7 min.", "r²SCAN single point, 7 runs: from 41 s (24 atoms, 90 k-points, cell with vacuum) to 89 s (48 atoms, 50 k-points, cell with vacuum) on 16 vCPUs (AMD EPYC), summing to 7.0 min.", "Together these used 6.0 vCPU-hours.", "These runs were for 4 cuts of its faces together."]}}